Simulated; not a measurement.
{"subject": "Segregation of Al in place of Ni to the Σ5 (310)[001] symmetric tilt boundary of NiAl (CsCl type)", "series": ["Guests in place of Ni at the Σ5 (310)[001] symmetric tilt boundary of NiAl (CsCl type), in which the guest changes", "Al in place of Ni at the grain boundaries of NiAl (CsCl type), in which the boundary changes"], "method": "Plane-wave PAW r²SCAN, at a cutoff of 480 eV, with no spin–orbit coupling, zero-point energy or entropy. The periodic cell has 168 sites and one guest for every 0.78 nm² of the boundary, 8.6 Å from its images. Its size is fixed, and its second boundary, whose atoms are held, is 13.1 Å away. The learned potential PET-MAD proposed forms at the boundary from 33 starts. r²SCAN relaxed 7 of those forms, mostly the likeliest to be lowest. The perfect crystal, in a cell of 128 sites, was searched likewise. A guest beside a vacancy wasn't tried, and a large one may lie lower there. Relaxations ran to 0.015 eV/Å, looser than the program's default, on 5 k-points with a Gaussian smearing of 0.25 eV. Each energy is a single point on 28 k-points, at a smearing of 0.15 eV, with a search for lower electronic states, extrapolated to no smearing. In those the program solves a few k-points and interpolates to the rest, which isn't its default, and the search's trials take a coarser mesh. The other cells' meshes are about as dense. The other methods are such single points on r²SCAN's lowest structures, scaled to their own volume of NiAl: PBEsol (360 eV, lengths × 0.9993) and RPBE (360 eV, lengths × 1.0186). Neighbours are an element's atoms up to 1.25 times as far as its nearest. A Bader charge is left out where the program warned that the basins are ill-defined. A segregation energy is a form's energy less that of the guest's lowest form in the perfect crystal, so a negative one means that the boundary binds it. Whether the guest would dissolve or precipitate isn't tested.", "known_errors": "In our tests on 6 cases in conducting compounds, twice the area moved the lowest segregation energy by 0.03 eV on average (3% of the mean size, and at most 0.05 eV), and the change in the work of separation by 0.02 eV on average (2% of the mean size, and at most 0.03 eV). Harder searches on other potentials found a form over 0.05 eV lower, in the bulk or at the boundary, in 1 of 20 random cases, and on the faces in 1 of 20. The wider cells were of NiAl, RuAl and TiN, the searches were in those, ZrN and TaN, and neither had a silicide or an antisite.", "lab_check": "Too few measurements could be compared to pass or fail our segregation energies in conducting compounds. Against the only one, a loosely measured free energy in NiAl, r²SCAN bound the guest too strongly, by 438% of the measured size.", "clean_boundary": {"method": "r²SCAN", "crystal": "CsCl type", "sigma": 5, "disorientation_deg": 36.87, "energy_J_m2": 1.22, "excess_volume_A": 0.39, "work_of_separation_J_m2": 3.52, "roomiest_hole_radius_A": 2.18, "roomiest_hole_radius_in_the_bulk_A": 1.6, "repeat_in_coincidence_cells": 1, "found_by": "A search of 664 trials on interatomic potentials, ranked by the learned PET-MAD, varied the grains' slide, the boundary's number of atoms and its repeat, at the crystal's composition. r²SCAN relaxed the lowest candidates, and this is the lowest of those that ended soundly, or the simplest that ties with it."}, "in_the_perfect_crystal": [{"form": "in place of Ni", "r²SCAN": {"site_without_the_guest": {"neighbours": "8 Al at a mean 2.48 Å and 6 Ni at a mean 2.86 Å", "Voronoi_volume_A3": 11.7}, "guest_to_neighbours_A": {"Al": [2.6, 2.6, 2.6, 2.6, 2.6, 2.6, 2.6, 2.6], "Ni": [2.8, 2.8, 2.8, 2.8, 2.8, 2.8]}, "guest_Voronoi_volume_A3": 12.7, "largest_move_of_the_host_A": 0.12, "guest_Bader_charge_e": 0.04}}], "at_the_boundary": [{"form": "in place of Ni, 1.2 Å from the plane", "such_places_per_nm2": 7.71, "r²SCAN": {"site_without_the_guest": {"neighbours": "5 Ni at a mean 2.71 Å and 6 Al at a mean 2.48 Å", "Voronoi_volume_A3": 12.6}, "guest_off_that_site_A": 0.43, "guest_to_neighbours_A": {"Ni": [2.25, 2.7, 2.81, 2.81], "Al": [2.6, 2.6, 2.75, 2.75, 2.77, 2.78]}, "guest_Voronoi_volume_A3": 14.4, "largest_move_of_the_host_A": 0.27, "guest_Bader_charge_e": 0.92, "segregation_energy_eV": -0.93}}, {"form": "in place of Ni, on the plane (the roomiest site)", "such_places_per_nm2": 3.86, "r²SCAN": {"site_without_the_guest": {"neighbours": "8 Al at a mean 2.55 Å and 6 Ni at a mean 3.01 Å", "Voronoi_volume_A3": 13.4}, "guest_off_that_site_A": 0.42, "guest_to_neighbours_A": {"Ni": [2.62, 2.62, 2.74, 2.74, 3.26, 3.26], "Al": [2.63, 2.63, 2.63, 2.63, 2.89, 2.89, 2.89, 2.89]}, "guest_Voronoi_volume_A3": 14.6, "largest_move_of_the_host_A": 0.24, "segregation_energy_eV": -0.7}}, {"form": "in place of Ni, 2.0 Å from the plane", "such_places_per_nm2": 7.71, "r²SCAN": {"site_without_the_guest": {"neighbours": "8 Al at a mean 2.51 Å and 5 Ni at a mean 2.86 Å", "Voronoi_volume_A3": 12.3}, "guest_to_neighbours_A": {"Ni": [2.52, 2.75, 2.75, 2.83, 3.07], "Al": [2.59, 2.59, 2.62, 2.62, 2.69, 2.69, 2.7, 2.7]}, "guest_Voronoi_volume_A3": 13.6, "largest_move_of_the_host_A": 0.19, "segregation_energy_eV": -0.27}}, {"form": "in place of Ni, 3.0 Å from the plane (the tightest site)", "such_places_per_nm2": 7.71, "r²SCAN": {"site_without_the_guest": {"neighbours": "8 Al at a mean 2.47 Å and 6 Ni at a mean 2.89 Å", "Voronoi_volume_A3": 11.7}, "guest_to_neighbours_A": {"Ni": [2.55, 2.77, 2.77, 2.85, 3.01, 3.04], "Al": [2.56, 2.56, 2.57, 2.57, 2.65, 2.65, 2.66, 2.66]}, "guest_Voronoi_volume_A3": 12.8, "largest_move_of_the_host_A": 0.23, "segregation_energy_eV": 0.0}}], "lowest_form": {"segregation_energy_eV": {"r²SCAN": -0.93, "PBEsol": -1.0, "RPBE": -0.88}, "agreement": "The methods agree on the sign. In r²SCAN, PBEsol and RPBE the boundary binds the guest. They span 0.12 eV, or 12% of the largest."}, "cohesion": {"method": "The cell is parted at the weakest cut that was found for the clean boundary (others may be as weak) by 13 Å of vacuum, with a dipole correction, and relaxed. The change in the work of separation is the guest's energy on the faces less that in its lowest form at the boundary (Rice and Wang's measure), so a positive one strengthens it and a negative one embrittles it. This is ideal brittle parting, with no plasticity, and it matters only as far as the guest gathers there. r²SCAN relaxed 3 of the potential's forms on the faces.", "lab_check": "Too few measurements could be compared to pass or fail our changes to cohesion in conducting compounds. r²SCAN had the right sign for 0 of 2 guests that mechanical tests find to strengthen NiAl's boundaries, or for 2 of 2 with the guest left where the cut finds it. No other compound was checked.", "doubts": ["Some of these results are doubtful; see the notes after them."], "with_the_guest_in_its_lowest_form_on_or_just_under_either_face": {"form": "in place of Ni, 0.4 Å beyond the outermost plane of a face that ends in Ni", "r²SCAN": {"site_without_the_guest": {"neighbours": "4 Al at a mean 2.38 Å and 3 Ni at a mean 2.83 Å"}, "guest_off_that_site_A": 0.37, "guest_to_neighbours_A": {"Ni": [2.61, 2.61, 3.11], "Al": [2.68, 2.68, 2.68, 2.68]}, "largest_move_of_the_host_A": 0.29, "guest_Bader_charge_e": 0.61, "change_in_work_function_eV": -0.01, "segregation_energy_eV": -2.15}, "change_in_work_of_separation_eV_per_guest": {"r²SCAN": -1.21, "PBEsol": -1.17, "RPBE": -0.95}, "at_this_coverage": {"r²SCAN": {"J_m2": -0.25, "percent_of_the_clean_work": -7.1}}, "agreement": "The methods agree on the sign. In r²SCAN, PBEsol and RPBE it lowers the work of separation of the boundary. They span 0.26 eV, or 21% of the largest."}, "with_the_guest_left_where_that_cut_finds_it": "the same form", "notes_on_the_results": {"doubts": ["In r²SCAN, on the faces, the cell without the guest is magnetic, which may be an artefact."]}}, "structure": {"about": "The lowest form at the boundary, relaxed in r²SCAN, in Å, from the guest outwards. The boundary is normal to z.", "cell": [[8.591, 0.0, 0.0], [0.0, 9.056, 0.0], [0.0, 0.0, 26.144]], "atoms": "Al 0.00 0.00 0.00; Ni 0.00 0.51 2.19; Al -1.51 -1.78 -1.16; Al 1.52 -1.77 -1.16; Ni 0.00 -2.61 0.71; Al -1.44 1.05 -2.09; Al 1.45 1.05 -2.09; Al -1.45 2.18 0.92; Al 1.46 2.18 0.92; Ni -2.79 0.16 -0.30; Ni 2.79 0.16 -0.30; Ni 0.00 -0.78 -2.89; Ni 0.00 2.81 -1.17; Al -1.41 -1.49 2.64; Al 1.42 -1.49 2.64; Ni -2.83 0.40 2.07; Ni 2.84 0.40 2.07; Ni -2.86 -2.59 0.82; Ni 2.87 -2.59 0.82; Ni 0.00 -3.47 -2.16; Ni -2.86 2.80 -1.14; Ni 2.86 2.80 -1.14; Ni -2.88 -0.76 -2.92; Ni 2.88 -0.76 -2.92; Ni 0.00 3.02 2.94; Al -1.47 1.25 3.85; Al 1.47 1.25 3.85; Ni 0.00 1.94 -3.87; Ni 0.00 -0.63 4.58; Al -1.44 -4.38 -0.44; Al 1.45 -4.38 -0.44; Al -4.29 -1.66 -1.05; Al -4.29 2.06 0.86; Al -4.29 1.03 -2.03; Al -1.43 -2.55 -3.92; Al 1.43 -2.55 -3.92; Al -1.43 -4.21 2.11; Al 1.43 -4.21 2.11; Al -1.43 0.13 -4.76; Al 1.43 0.13 -4.76; Ni 0.00 -3.28 3.80; Al -1.43 3.76 -3.02; Al 1.44 3.76 -3.02; Ni -2.90 -3.49 -2.19; Ni 2.90 -3.49 -2.19; Ni -2.88 3.00 2.89; Ni 2.89 3.00 2.89; Ni -2.87 1.94 -3.88; Ni 2.88 1.94 -3.88; Al -4.29 -1.49 2.63; Ni -2.86 -0.65 4.57; Ni 2.87 -0.65 4.57; Ni -2.86 -3.26 3.78; Ni 2.87 -3.26 3.78; Al -4.29 1.21 3.80; Ni 0.00 -1.65 -5.74; Ni 0.00 2.12 5.62; Al -4.29 -4.37 -0.44; Al -1.43 -2.41 5.58; Al 1.43 -2.41 5.58; Al -1.44 3.95 4.73; Al 1.45 3.95 4.73; Al -4.29 -2.54 -3.93; Al -4.29 -4.22 2.11; Al -4.29 0.14 -4.77; Al -4.29 3.74 -3.02; Ni 0.00 -4.35 -4.84; Al -1.43 2.88 -5.69; Al 1.43 2.88 -5.69; Ni -2.86 -1.64 -5.72; Ni 2.86 -1.64 -5.72; Al -1.43 0.27 6.45; Al 1.44 0.27 6.45; Ni 0.00 1.07 -6.55; Ni -2.88 2.13 5.62; Ni 2.89 2.13 5.62; Ni -2.87 -4.35 -4.85; Ni 2.87 -4.35 -4.85; Ni -2.86 1.07 -6.56; Ni 2.86 1.07 -6.56; Al -4.29 -2.41 5.58; Al -4.29 3.95 4.72; Ni 0.00 -1.53 7.38; Al -1.44 -3.42 -6.64; Al 1.44 -3.42 -6.64; Al -1.44 -0.72 -7.50; Al 1.43 -0.72 -7.50; Al -4.30 2.88 -5.69; Al -4.29 0.26 6.44; Ni 0.00 -4.22 6.55; Ni -2.86 -1.53 7.38; Ni 2.87 -1.53 7.38; Al -1.43 3.01 7.41; Al 1.44 3.01 7.41; Ni -2.86 -4.21 6.55; Ni 2.87 -4.21 6.55; Ni 0.00 1.16 8.25; Ni 0.00 3.82 -7.49; Al -4.30 -3.42 -6.64; Al 4.30 -0.72 -7.50; Al 1.43 2.02 -8.37; Al -1.43 2.02 -8.37; Ni -2.87 1.16 8.25; Ni 2.87 1.16 8.25; Ni 0.00 -2.49 -8.48; Ni -2.86 3.82 -7.49; Ni 2.86 3.82 -7.49; Al -4.29 3.01 7.42; Al -1.43 -3.32 8.34; Al 1.43 -3.32 8.34; Ni 0.00 0.18 -9.25; Ni -2.86 -2.49 -8.48; Ni 2.86 -2.49 -8.48; Al -1.43 -0.65 9.19; Al 1.43 -0.65 9.19; Al 4.30 2.02 -8.37; Ni 2.86 0.18 -9.26; Ni -2.87 0.18 -9.26; Al -4.29 -3.32 8.35; Ni 0.00 3.90 9.21; Al -4.30 -0.65 9.19; Al -1.43 -4.31 -9.31; Al 1.43 -4.31 -9.31; Al -1.43 2.07 10.08; Al 1.43 2.07 10.08; Ni -2.86 3.90 9.22; Ni 2.86 3.90 9.22; Ni 0.00 -2.43 10.20; Al 1.43 -1.57 -10.36; Al -1.43 -1.57 -10.36; Ni 0.00 2.99 -10.21; Ni 2.86 -2.43 10.20; Ni -2.86 -2.43 10.20; Ni 0.00 0.21 10.96; Ni 2.86 2.98 -10.21; Ni -2.86 2.98 -10.21; Al 1.43 1.13 -10.94; Al -1.43 1.13 -10.94; Al 4.29 -4.31 -9.31; Al -4.30 2.07 10.08; Al 4.29 -1.57 -10.36; Ni -2.86 0.21 10.96; Ni 2.86 0.21 10.96; Ni 0.00 -3.44 -11.03; Al 4.29 1.13 -10.94; Ni 2.86 -3.44 -11.03; Ni -2.86 -3.44 -11.03; Al 1.43 -4.27 11.02; Al -1.43 -4.27 11.02; Ni 0.00 -0.57 -12.21; Al 1.43 -1.57 12.08; Al -1.43 -1.57 12.08; Ni 0.00 3.00 11.93; Ni 2.86 -0.57 -12.21; Ni -2.86 -0.57 -12.21; Al 4.30 -4.27 11.02; Ni -2.86 3.00 11.93; Ni 2.86 3.00 11.93; Al 1.43 1.13 12.66; Al -1.43 1.13 12.66; Al 1.43 3.82 -12.21; Al -1.43 3.82 -12.21; Al 4.29 -1.57 12.08; Ni 0.00 -3.44 12.75; Al 4.29 1.13 12.66; Al 4.29 3.82 -12.21; Ni 2.86 -3.44 12.75; Ni -2.86 -3.44 12.75"}, "run_times": ["relaxations with the learned potential PET-MAD, which propose the guest's sites, 3 runs (128 to 168 atoms): 72 to 196 s each on 16 vCPUs (AMD EPYC, Intel Xeon).", "r²SCAN relaxation, 13 runs (128 to 168 atoms): 86 to 452 s each on 8 vCPUs (AMD EPYC).", "r²SCAN single point, with a search for lower electronic states, in the DFT code, 7 runs (128 to 168 atoms): 30 to 90 s each on one H200.", "PBEsol stresses of the perfect crystal, for its lattice, in the DFT code (2 atoms): 5 s on 16 vCPUs (AMD EPYC).", "PBEsol single point, with a search for lower electronic states, in the DFT code, 5 runs (128 to 168 atoms): 23 to 35 s each on one H200.", "PBEsol single point, with a search for lower electronic states, in the DFT code (128 atoms): 56 s on 16 vCPUs (AMD EPYC).", "RPBE stresses of the perfect crystal, for its lattice, in the DFT code (2 atoms): 7 s on 16 vCPUs (AMD EPYC).", "RPBE single point, with a search for lower electronic states, in the DFT code, 5 runs (128 to 168 atoms): 18 to 66 s each on one H200.", "RPBE single point, with a search for lower electronic states, in the DFT code (128 atoms): 88 s on 16 vCPUs (AMD EPYC).", "r²SCAN single point, with a search for lower electronic states, in the DFT code, 3 runs (168 atoms): 42 to 107 s each on one H100.", "r²SCAN relaxation, 2 runs (168 atoms): 24 to 31 s each on one H200.", "r²SCAN relaxation, 3 runs (168 atoms): 571 to 945 s each on 16 vCPUs (AMD EPYC)."]}